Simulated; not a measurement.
{"conductor": "Ta (bcc)", "boundary": "Σ59 (3 3 10)[1-10] symmetric tilt boundary", "disorientation_deg": 46.0, "series": ["The resistance of grain boundaries in Ta (bcc): symmetric tilt about [1-10]", "The resistance of the Σ59 (3 3 10)[1-10] symmetric tilt boundary in cubic conductors"], "method": "Landauer transmission at zero bias between two semi-infinite perfect crystals, from plane-wave PAW DFT in our DFT code, in r²SCAN, PBEsol, LAK (the meta-GGA of Lebeda, Aschebrock and Kümmel) and PBEsol+SOC (with spin–orbit coupling), all on one structure. The junction's potential comes from a slab of 320 atoms, with about 15 Å or more of each crystal, k-points that span 38 Å or more, a Gaussian smearing of 0.1 eV and no search for lower electronic states. Each crystal's potential comes from a bulk run of its own. The plane waves fade out smoothly around 330 eV in r²SCAN, 300 eV in PBEsol, 570 eV in LAK and 300 eV in PBEsol+SOC. The conductance per area, G, is averaged over the electrons' energies at 300 K, with the atoms at rest, and is summed over 81 inequivalent k-points in r²SCAN, which the program refined. With G₁ and G₂ the perfect crystals' ballistic conductances, the specific resistance is 1/G − (1/G₁ + 1/G₂)/2, a formula that takes the arriving electrons' directions to be randomised. 1 fΩ m² is 10⁻¹⁵ Ω m². In r²SCAN, PBEsol, LAK and PBEsol+SOC we left out the program's second self-consistent run, at 300 K and on refined k-points.", "structure_found_by": "The clean boundary is flat, ordered and at 0 K. 8,511 trials on interatomic potentials, ranked by the learned potential PET-MAD, proposed its forms. r²SCAN relaxed the best in a periodic bicrystal, whose boundaries are about 13 Å apart, and this is the lowest that ended soundly, or the simplest that ties with it. It was then set between two perfect crystals at r²SCAN's lattice, which were held at the offset of that bicrystal's grains, and r²SCAN relaxed the 19 Å between them again, in a slab with about 7 Å or more of each.", "tests": "On 15 ordered grain boundaries in 11 conductors, 25 Å of each crystal in the slab changed the resistance by at most 0.5%. Relaxing a region about 10 Å thicker around each of those boundaries changed its resistance by at most 2%. As a second code, SIESTA with TBtrans repeated 200 of our smaller ordered boundaries in PBEsol, on the same structures and by the same formula. Of those, 95 had a guest, and 183 were drawn at random. It gave no result on 2 more. Our DFT code's whole resistance differed from SIESTA's by a median 1.3%, and by at most 20%.", "lab_check": "This method missed its lab check. As a share of what measured polycrystals show for each boundary crossed, which is itself uncertain by up to twofold, the median resistance of clean coincidence boundaries was about 90% in Al, 20% in Cu and 20% in Ni. Against less certain measurements it was about 50% in Au and 80% in Mo. Aluminium's coherent twin resisted 9 times as much as in its one measurement, in each of two programs. Earlier studies by this method missed too, as real boundaries in bulk metals resisted more than the calculated ones.", "doubts": ["Some of these results are doubtful; see the notes after them."], "results": {"r²SCAN": {"specific_resistance_fOhm_m2": 1.0, "conductance_per_fOhm_m2": 0.6347, "perfect_crystal's_ballistic_conductance_per_fOhm_m2": 1.75, "percent_of_channels_reflected": 63.8, "program's_estimate_of_the_k_sum's_error_in_the_conductance_percent": 0.4}, "PBEsol": {"specific_resistance_fOhm_m2": 0.938, "conductance_per_fOhm_m2": 0.6687, "perfect_crystal's_ballistic_conductance_per_fOhm_m2": 1.79, "percent_of_channels_reflected": 62.7, "program's_estimate_of_the_k_sum's_error_in_the_conductance_percent": 0.5}, "LAK": {"specific_resistance_fOhm_m2": 1.1, "conductance_per_fOhm_m2": 0.5888, "perfect_crystal's_ballistic_conductance_per_fOhm_m2": 1.67, "percent_of_channels_reflected": 64.6, "program's_estimate_of_the_k_sum's_error_in_the_conductance_percent": 0.8}, "PBEsol+SOC": {"specific_resistance_fOhm_m2": 0.952, "conductance_per_fOhm_m2": 0.6613, "perfect_crystal's_ballistic_conductance_per_fOhm_m2": 1.79, "percent_of_channels_reflected": 63.0, "program's_estimate_of_the_k_sum's_error_in_the_conductance_percent": 0.7}}, "range_across_methods_as_percent_of_their_mean": 16.0, "resistivity_that_one_such_boundary_across_a_line_every_10_nm_would_add_uOhm_cm": {"r²SCAN": 10.0, "PBEsol": 9.38, "LAK": 11.0, "PBEsol+SOC": 9.52}, "copper_calculated_likewise": {"boundary": "Σ5 (210)[001] symmetric tilt boundary", "specific_resistance_fOhm_m2": {"r²SCAN": 0.142, "PBEsol": 0.14, "LAK": 0.146}, "this_boundary's_over_that": {"r²SCAN": 7.0, "PBEsol": 6.7, "LAK": 7.5}}, "the_boundary": {"about": "In r²SCAN, for the clean boundary in the periodic bicrystal. A bond joins atoms within 3.99 Å. An atom is disturbed if its neighbours lie, as a root mean square, over a tenth of the shortest bond from their places in either grain. The grains are distorted even in their middles, so the bicrystal's two boundaries interact. ", "lattice_constants_A": [3.305, 3.305, 3.305], "energy_J_m2": 1.341, "excess_volume_A3_per_A2": 0.2, "repeat's_area_A2": 118.6, "the_boundary's_plane_is": "a mirror", "disturbed_atoms_per_nm2": 37.1, "net_bonds_missing_per_nm2": 6.7, "shortest_distances_A": {"bicrystal": {"Ta–Ta": 2.64}, "bulk": {"Ta–Ta": 2.86}}}, "its_electrons": {"method": "r²SCAN", "percent_reflected_at_0.15_eV_below_the_Fermi_level_at_it_and_0.15_eV_above": [65, 64, 63], "least_and_most_Bader_charge_e": {"between_the_crystals": {"Ta": [-0.48, 0.62]}, "in_the_lower_crystal": {"Ta": 0.0}}}, "structure": {"repeat_in_the_plane_A": [[9.3474, 0.0, 0.0], [4.6737, 12.6924, 0.0]], "lower_crystal": {"fills_the_heights_below_A": 3.145, "vectors_A": [[-4.6737, 0.0, 0.0], [0.0, -12.6924, 0.0], [2.3369, 4.9479, 0.3042]], "atoms_A": [["Ta", 0.0, 0.0, 6.339]]}, "atoms_between_A": [["Ta", 4.674, 1.279, 3.274], ["Ta", 9.347, 1.28, 3.289], ["Ta", 7.011, 6.244, 3.59], ["Ta", 2.337, 6.244, 3.59], ["Ta", 9.347, 11.171, 3.921], ["Ta", 4.674, 11.18, 3.919], ["Ta", 7.011, 3.439, 4.207], ["Ta", 2.336, 3.439, 4.207], ["Ta", 9.347, 8.394, 4.526], ["Ta", 4.674, 8.396, 4.512], ["Ta", 7.018, 0.633, 4.811], ["Ta", 2.33, 0.633, 4.811], ["Ta", 9.347, 5.593, 5.105], ["Ta", 4.674, 5.583, 5.09], ["Ta", 11.686, 10.532, 5.461], ["Ta", 7.009, 10.532, 5.461], ["Ta", 9.347, 2.796, 5.709], ["Ta", 4.674, 2.757, 5.721], ["Ta", 11.684, 7.757, 6.019], ["Ta", 7.011, 7.757, 6.019], ["Ta", 0.0, -0.004, 6.342], ["Ta", 4.674, -0.032, 6.312], ["Ta", 2.342, 4.94, 6.63], ["Ta", 7.005, 4.94, 6.63], ["Ta", 4.674, 9.91, 6.975], ["Ta", 9.347, 9.918, 7.05], ["Ta", 2.298, 2.138, 7.265], ["Ta", 7.049, 2.138, 7.265], ["Ta", 4.674, 7.06, 7.514], ["Ta", 9.347, 7.101, 7.521], ["Ta", 11.669, 11.998, 7.902], ["Ta", 7.026, 11.998, 7.902], ["Ta", 4.674, 4.189, 8.092], ["Ta", 9.347, 4.267, 8.162], ["Ta", 6.98, 9.241, 8.502], ["Ta", 11.714, 9.241, 8.502], ["Ta", 4.674, 1.405, 8.577], ["Ta", 9.347, 1.538, 8.713], ["Ta", 7.027, 6.424, 8.969], ["Ta", 11.668, 6.424, 8.969], ["Ta", 4.674, 11.445, 9.478], ["Ta", 6.918, 3.66, 9.877], ["Ta", 2.43, 3.66, 9.877], ["Ta", 4.674, 8.573, 9.941], ["Ta", 9.347, 8.684, 9.97], ["Ta", 9.347, 11.633, 9.986], ["Ta", 2.135, 0.78, 10.256], ["Ta", 7.213, 0.78, 10.256], ["Ta", 4.674, 5.628, 10.365], ["Ta", 9.347, 5.754, 10.416], ["Ta", 11.838, 10.651, 11.057], ["Ta", 6.857, 10.651, 11.057], ["Ta", 4.674, 1.923, 11.169], ["Ta", 9.347, 2.969, 11.179], ["Ta", 11.694, 7.876, 11.296], ["Ta", 7.001, 7.876, 11.296], ["Ta", 11.164, 5.154, 12.678], ["Ta", 7.967, 12.532, 12.678], ["Ta", 9.347, 0.168, 12.678], ["Ta", 7.531, 5.154, 12.678], ["Ta", 9.347, 10.04, 12.678], ["Ta", 2.264, 2.402, 12.678], ["Ta", 4.674, 9.81, 12.678], ["Ta", 7.083, 2.402, 12.678], ["Ta", 9.347, 7.296, 12.678], ["Ta", 4.674, 7.026, 12.678], ["Ta", 10.728, 12.532, 12.678], ["Ta", 4.674, 4.182, 12.678], ["Ta", 7.001, 7.876, 14.061], ["Ta", 11.694, 7.876, 14.061], ["Ta", 9.347, 2.969, 14.178], ["Ta", 4.674, 1.923, 14.188], ["Ta", 6.857, 10.651, 14.3], ["Ta", 11.838, 10.651, 14.3], ["Ta", 9.347, 5.754, 14.94], ["Ta", 4.674, 5.628, 14.992], ["Ta", 7.213, 0.78, 15.101], ["Ta", 2.135, 0.78, 15.101], ["Ta", 9.347, 11.633, 15.371], ["Ta", 9.347, 8.684, 15.387], ["Ta", 4.674, 8.573, 15.416], ["Ta", 6.918, 3.66, 15.48], ["Ta", 2.43, 3.66, 15.48], ["Ta", 4.674, 11.445, 15.879], ["Ta", 7.027, 6.424, 16.388], ["Ta", 11.668, 6.424, 16.388], ["Ta", 9.347, 1.538, 16.644], ["Ta", 4.674, 1.405, 16.78], ["Ta", 11.714, 9.241, 16.855], ["Ta", 6.98, 9.241, 16.855], ["Ta", 9.347, 4.267, 17.195], ["Ta", 4.674, 4.189, 17.265], ["Ta", 11.669, 11.998, 17.455], ["Ta", 7.026, 11.998, 17.455], ["Ta", 9.347, 7.101, 17.835], ["Ta", 4.674, 7.06, 17.843], ["Ta", 2.298, 2.138, 18.091], ["Ta", 7.049, 2.138, 18.091], ["Ta", 9.347, 9.918, 18.307], ["Ta", 4.674, 9.91, 18.382], ["Ta", 2.342, 4.94, 18.727], ["Ta", 7.005, 4.94, 18.727], ["Ta", 0.0, -0.004, 19.015], ["Ta", 4.674, -0.032, 19.045], ["Ta", 11.684, 7.757, 19.337], ["Ta", 7.011, 7.757, 19.337], ["Ta", 9.347, 2.796, 19.648], ["Ta", 4.674, 2.757, 19.636], ["Ta", 11.686, 10.532, 19.895], ["Ta", 7.009, 10.532, 19.895], ["Ta", 9.347, 5.593, 20.252], ["Ta", 4.674, 5.583, 20.266], ["Ta", 7.018, 0.633, 20.545], ["Ta", 2.33, 0.633, 20.545], ["Ta", 9.347, 8.394, 20.831], ["Ta", 4.674, 8.396, 20.845], ["Ta", 7.011, 3.439, 21.15], ["Ta", 2.336, 3.439, 21.15], ["Ta", 9.347, 11.171, 21.436], ["Ta", 4.674, 11.18, 21.437], ["Ta", 7.011, 6.244, 21.766], ["Ta", 2.337, 6.244, 21.766], ["Ta", 4.674, 1.279, 22.083], ["Ta", 9.347, 1.28, 22.068]], "upper_crystal": {"fills_the_heights_above_A": 22.212, "vectors_A": [[4.6737, 0.0, 0.0], [0.0, 12.6924, 0.0], [-2.3369, -4.9479, 0.3042]], "atoms_A": [["Ta", 0.0, 0.0, 19.018]]}}, "notes_on_the_results": {"doubts": ["Its disturbed atoms lie in separate layers, or spread over more than 9 Å, so it may include a fault beside the named boundary, and its values are those of the whole.", "The bicrystal in which it was searched was distorted even in its grains' middles, so thicker grains may have another form."]}, "run_times": ["r²SCAN relaxation between two leads, in our DFT code (216 atoms): 49 s on one H100.", "r²SCAN transmission in our DFT code (320 atoms): 461 s on one H100.", "PBEsol transmission in our DFT code (320 atoms): 403 s on one H100.", "LAK transmission in our DFT code (320 atoms): 671 s on one H100.", "PBEsol+SOC transmission in our DFT code (320 atoms): 3,102 s on one H100."]}